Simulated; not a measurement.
{"formula": "Ba3Pt2O7", "space_group": "Cc", "property": "surface energy and work function", "of": {"face": "(1 1 0)", "terminations": ["O, with O at 0.24 Å and Ba2Pt2O3 at 1.44 Å beneath it as cut", "4 O, with Pt at 0.74 Å beneath it as cut"]}, "method": {"name": "r²SCAN on a slab", "program": "dft", "known_error": "In our r²SCAN tests on four faces of Fe and Ni, work functions were 0.25 to 1.0 eV too low, and Fe's mean surface energy matched measurement; other magnets' are untested."}, "notes": ["The slab was started in the crystal's magnetic order, and no other was tried at the face.", "The surface stress is rough: in our test on one face of a metal, it went from 0.8 to 1.9 N/m with the mesh and the thickness.", "The moments are sizes, for each element's outermost atoms, however deep those lie. Each is within a sphere whose radius is about 0.4 of its atom's shortest bond, so a change in that bond at the face changes the value by that alone.", "The cut parts a slightly buckled plane of atoms, and a face that ends in the whole plane can have very different values.", "The cut breaks 23.7 Ba–O (2.58 to 3.31 Å) and 1.1 Pt–O (1.98 Å) bonds per nm², for the two new faces together.", "The slab's two sides differ, so its energy and stress are their means, and any pair of numbers is in the order of the terminations.", "The slab is bare and stoichiometric. A learned potential (PET-OMat) chose its cut and starting positions, from which r²SCAN relaxed it, with its middle held. A reconstruction may have been missed, and no other thickness was tried.", "The values leave out spin–orbit coupling.", "The remaining notes are on the crystal's structure and ground state.", "Without a U, r²SCAN can turn an insulating oxide or halide with moments into a metal.", "The magnetic orders were compared without spin–orbit coupling, which is strong on Pt, and can change which is lowest.", "r²SCAN can give a metal moments that are too large, or that the real one lacks, and can choose the wrong order."], "caution": "The crystal's structure or ground state is in some doubt; see the notes after the results.", "structure": {"cell": {"a": 10.17, "b": 17.544, "c": 8.728, "beta": 90.67}, "sites": [["Ba", "4a", 0, 0.0033, 0], ["Ba", "4a", 0.0047, 0.3288, 1.0036], ["Ba", "4a", 0.1387, 0.4879, 0.7286], ["Ba", "4a", 0.1542, 0.1512, 0.2355], ["Ba", "4a", 0.162, 0.1674, 0.7481], ["Ba", "4a", 0.494, 0.1696, 0.9919], ["Pt", "4a", 0.2704, 0.333, 0.2457], ["Pt", "4a", 0.3359, 0.0137, 0.8549], ["Pt", "4a", 0.3331, 0.3326, 0.5843], ["Pt", "4a", 0.3371, 0.3365, 0.9067], ["O", "4a", 0.001, 0.1682, 0.9744], ["O", "4a", 0.0075, 0.4813, 0.4702], ["O", "4a", 0.0089, 0.1567, 0.5145], ["O", "4a", 0.1541, 0.0064, 0.7557], ["O", "4a", 0.1751, 0.3299, 0.7462], ["O", "4a", 0.2623, 0.0903, 0.9848], ["O", "4a", 0.2635, 0.4039, 0.4236], ["O", "4a", 0.2623, 0.4068, 0.0659], ["O", "4a", 0.2664, 0.2586, 0.4255], ["O", "4a", 0.2737, 0.2625, 0.0656], ["O", "4a", 0.3849, 0.0876, 0.3037], ["O", "4a", 0.3948, 0.4109, 0.7429], ["O", "4a", 0.3984, 0.0937, 0.7262], ["O", "4a", 0.4073, 0.2626, 0.7486]], "relaxed_in": "r²SCAN", "starting_structure": "a calculated one from the Materials Project", "slab": {"atoms": 96, "thickness_A": 17.6, "surface_cell": {"a": 8.73, "b": 10.14, "gamma": 89.7}}}, "values": {"mean_surface_energy_J_per_m2": 0.92, "work_function_eV": [3.93, 4.83], "mean_tensile_surface_stress_averaged_over_directions_N_per_m": -0.6, "outer_atoms_move_out_from_slab_middle_A": [{"O": -0.14}, {"O": {"least": -0.79, "greatest": -0.16}}], "moment_within_spheres_of_topmost_atoms_μB": [{"Pt": 0.3}, {"Pt": 0.41}], "their_moment_within_spheres_in_the_crystal_μB": [{"Pt": 0.06}, {"Pt": 0.21}]}, "ground_state": {"method": "r²SCAN", "program": "dft", "energy_above_hull_meV_per_atom": 85, "magnetic_order": "ferromagnetic", "kind_of_order_is_decided_in_this_method": false}, "notes_on_the_results": {"notes": ["Another cut of this face gives 1.03 J/m², as the mean of its two sides.", "The remaining notes are on the crystal's structure and ground state.", "The magnetic order is undecided, since the lowest states are too close to rank with confidence.", "The ground state's Fermi level lies about 0.5 eV below a gap of about 0.5 eV, with 4 holes between them for every 48 atoms."]}, "run_times": {"this_property": ["The learned potential PET-OMat, first guess at the structure, which DFT may not use (48 atoms): 12 s on 4 vCPUs (Intel Xeon).", "The learned potential PET-OMat, screening and relaxations of candidate slabs, 4 runs: from 1.9 min (at most 96 atoms, 1 face) to 6.4 min (at most 155 atoms, 6 faces) on 16 vCPUs, summing to 15 min.", "r²SCAN relaxation in a fixed cell, 2 runs (144 atoms, 15 k-points, spin-polarised, cell with vacuum, 8 steps): 19 to 22 min each on 32 vCPUs (Intel Xeon).", "r²SCAN relaxation in a fixed cell, 4 runs (96 atoms, 20 k-points, spin-polarised, cell with vacuum): from 12 min (9 steps) to 34 min (10 steps) on 16 vCPUs (Intel Xeon), summing to 91 min.", "r²SCAN single point, 4 runs (spin-polarised): from 7.2 min (48 atoms, 336 k-points) to 16 min (144 atoms, 28 k-points, cell with vacuum) on 32 vCPUs (Intel Xeon), summing to 50 min.", "r²SCAN single point, 4 runs (96 atoms, 42 k-points, spin-polarised, cell with vacuum): 15 to 24 min each on 16 vCPUs (Intel Xeon), summing to 76 min.", "r²SCAN single point (48 atoms, 364 k-points, spin-polarised): 24 s on one H100 GPU.", "Together these used 97 vCPU-hours and 24 s of an H100.", "These runs were for 6 cuts of its faces together."]}}